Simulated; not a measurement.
{"formula": "CrMo2Se4S2", "space_group": "Pc", "property": "lattice thermal conductivity", "of": {"temperature_K": 300}, "method": {"name": "the phonons' Boltzmann equation with three-phonon, four-phonon and isotope scattering but none by electrons or spins, and wave-like tunnelling between branches, on forces from r²SCAN+rVV10", "program": "The DFT code, phono3py 4.13 and FourPhonon 1.3, with our own scripts for the force constants", "known_error": "In our test on six metals, against the lattice's part in published calculations that have the electrons' scattering, three came within 15% and three were about 2 to 4 times too high, and four carbides and nitrides that we checked for their high values were 4 to 9 times too high."}, "notes": ["The conductivity is a mean over directions, for the perfect lattice as it is at 0 K, whether or not that survives to this temperature.", "The force constants were fitted to the forces in 70 randomly displaced supercells, without the long-range forces of Born charges, which need a gap.", "Across weak bonds the value is the least sure: in three layered crystals, other random supercells moved it by 11 to 24%, and the ratio of the best direction to the worst by up to 37%.", "The forces are those of the antiferromagnetic state that was calculated, at 0 K. Heat that the spins carry is left out, and so is their scattering of phonons. That scattering would lower the lattice's part, above all where the spins are disordered.", "The strongest bonds set the cubic forces' share, which says little of a loosely held atom.", "The carriers' medians are weighted by the heat that each mode carries, and that of the free path needn't be the product of the other two. These medians follow whichever modes still carry the heat, so more scattering can raise them.", "The carriers' speed along a direction is only its part that way, and the figures that name no direction are of the mean.", "Branches are counted from the lowest at each wavevector.", "The phonons' mesh has 405 wavevectors, and a listed mode's share of the heat is that of all its equivalent wavevectors together. The modes nearest Γ also stand for the longer waves that the mesh misses, so their shares, and those of the lowest frequencies, depend on the mesh.", "Tunnelling between branches is in the conductivity, and is left out of the shares of the heat and of the medians.", "The grains' walls are taken to scatter every phonon. The values by axis within one grain include tunnelling.", "The crystal is taken as perfectly ordered, and any mixing of its elements on one kind of site, as in a solid solution, would usually lower the conductivity, and greatly if their masses differ widely.", "An element's sites are numbered in the order in which the structure lists them.", "The heat capacity and the diffusivity too are the vibrations' alone.", "The supercells' electrons are smeared by 0.2 eV, which weakens any anomaly that comes from the Fermi surface.", "Wavevectors q are in the reciprocal axes of the conventional cell.", "The remaining notes are on the crystal's structure and ground state.", "Without a U, r²SCAN+rVV10 can turn an insulating sulfide or selenide with moments into a metal, as r²SCAN did GaV₄S₈ in our tests, though most such metals had no gap in HSE06 either.", "r²SCAN+rVV10 can give a metal moments that are too large, or that the real one lacks, and can choose the wrong order."], "caution": "Some of these results are doubtful; see the notes after them.", "values": {"conductivity_W_per_m_K": 31, "conductivity_by_axis_W_per_m_K": {"a": 1.6, "b": 48, "c": 45}, "principal_conductivities_W_per_m_K": [1.2, 45, 48], "isotopically_pure_conductivity_W_per_m_K": 34, "conductivity_in_100_nm_grains_W_per_m_K": 14, "conductivity_by_axis_within_one_100_nm_grain_W_per_m_K": {"a": 0.56, "b": 21, "c": 21}, "frequency_below_which_heat_is_carried_in_100_nm_grains_cm-1": {"50%": 93, "90%": 151}, "percent_of_heat_by_the_lowest_three_branches_in_100_nm_grains": 29, "lattice_thermal_diffusivity_mm2_per_s": 16, "isochoric_heat_capacity_MJ_per_m3_K": 1.92, "heat_carriers": {"median_free_path_nm": 130, "median_speed_km_per_s": 3.0, "median_lifetime_ps": 30, "percent_of_heat_capacity_that_carries_half_the_heat": 2.9}, "heat_carriers_along_the_best_direction": {"median_speed_km_per_s": 2.7, "median_lifetime_ps": 29, "percent_of_heat_capacity_that_carries_half_the_heat": 1.8}, "heat_carriers_along_the_worst_direction": {"median_speed_km_per_s": 1.4, "median_lifetime_ps": 130, "percent_of_heat_capacity_that_carries_half_the_heat": 0.04}, "frequency_below_which_heat_is_carried_cm-1": {"50%": 70, "90%": 133}, "percent_of_heat_by_frequency_cm-1": {"0 to 40": 23, "40 to 60": 18, "60 to 80": 19, "80 to 100": 11, "100 to 120": 12, "120 to 140": 9, "140 to 160": 3, "over 160": 4}, "percent_of_heat_by_branch": {"1": 12, "2": 13, "3": 10, "4": 8, "5": 12, "6": 4, "7 to 54": 41}, "modes_that_carry_the_most_heat": [{"branch": 5, "at": "q = (0, 1/15, 0)", "equivalent_wavevectors": 2, "frequency_cm-1": 36, "speed_km_per_s": 5.1, "lifetime_ps": 210, "percent_of_heat": 2.5}, {"branch": 7, "at": "q = (0, 1/15, 1/9)", "equivalent_wavevectors": 4, "frequency_cm-1": 50, "speed_km_per_s": 5.0, "lifetime_ps": 90, "percent_of_heat": 1.6}, {"branch": 5, "at": "q = (0, 0, 1/9)", "equivalent_wavevectors": 2, "frequency_cm-1": 35, "speed_km_per_s": 5.0, "lifetime_ps": 150, "percent_of_heat": 1.6}, {"branch": 5, "at": "q = (1/3, 1/15, 0)", "equivalent_wavevectors": 4, "frequency_cm-1": 37, "speed_km_per_s": 4.3, "lifetime_ps": 98, "percent_of_heat": 1.3}, {"branch": 5, "at": "q = (1/3, 0, −1/9)", "equivalent_wavevectors": 2, "frequency_cm-1": 36, "speed_km_per_s": 4.9, "lifetime_ps": 140, "percent_of_heat": 1.3}, {"branch": 2, "at": "q = (0, 1/15, 0)", "equivalent_wavevectors": 2, "frequency_cm-1": 23, "speed_km_per_s": 3.4, "lifetime_ps": 190, "percent_of_heat": 1.0}, {"branch": 2, "at": "q = (0, 0, 1/9)", "equivalent_wavevectors": 2, "frequency_cm-1": 22, "speed_km_per_s": 3.3, "lifetime_ps": 210, "percent_of_heat": 1.0}, {"branch": 2, "at": "q = (1/3, 1/15, 0)", "equivalent_wavevectors": 4, "frequency_cm-1": 25, "speed_km_per_s": 3.1, "lifetime_ps": 130, "percent_of_heat": 0.9}], "heat_capacity_weighted_anharmonic_linewidth_percent_of_frequency": 0.38, "cubic_forces_at_classical_thermal_displacements_percent_of_harmonic": 13, "four_phonon_percent_of_heat_carrying_phonons_scattering": 3, "tunnelling_percent_of_conductivity": 1}, "structure": {"cell": {"a": 19.024, "b": 3.267, "c": 5.654, "beta": 95.69}, "sites": [["Cr", "2a", 0, 0.2468, 0], ["Mo", "2a", 0.3255, 0.25, 0.7762], ["Mo", "2a", 0.6719, 0.25, 0.5584], ["Se", "2a", 0.2373, 0.2499, 0.4134], ["Se", "2a", 0.4137, 0.25, 0.4722], ["Se", "2a", 0.5838, 0.25, 0.8624], ["Se", "2a", 0.7602, 0.2498, 0.9213], ["S", "2a", 0.0749, 0.2537, 0.6918], ["S", "2a", 0.9249, 0.2535, 0.6417]], "relaxed_in": "r²SCAN+rVV10", "starting_structure": "a calculated one from the Alexandria database"}, "ground_state": {"method": "r²SCAN+rVV10", "program": "dft", "energy_above_hull_meV_per_atom": 93, "magnetic_order": "antiferromagnetic"}, "notes_on_the_results": {"notes": ["The direction of the lowest principal value lies along the normal to b and c.", "In r²SCAN+rVV10 the crystal has no gap, or one of under 0.1 eV. Heat that electrons carry, which is most of a good metal's, is left out, and so is their scattering of phonons. In our test, InAs, InSb and black phosphorus, whose calculated gaps are under 0.1 eV, came within 13% of their measured conductivities. Cu, TiC and θ-TaN came within 15% of the lattice's part in published calculations that have that scattering, but W was 4 times as high. Al was about 2 to 3.5 times as high as published even without it. TiN, HfN, TaC and NbC, which were checked for their high values, were 4 to 9 times as high as published lattice parts.", "The conductivity would be 4% higher without four-phonon scattering, and 16% lower in the relaxation-time approximation.", "Our own correction for the longest sound waves, which phono3py's mesh samples poorly, gives 7% of the conductivity.", "By the fitted force constants, the lowest optical mode at Γ is 21 cm⁻¹, moving the atoms mostly along b, with 62% of its kinetic energy on Se (16% on Se4 and 16% on Se3) and 38% on Mo (19% on Mo2 and 18% on Mo1); and the lowest mode of the waves that double the cell, at q = (1/2, 0, 0), is 12 cm⁻¹, moving the atoms mostly along c, with 62% of its kinetic energy on Se (17% on Se3 and 16% on Se4) and 38% on Mo (20% on Mo2 and 18% on Mo1). Under 40 cm⁻¹ the fit can be off by tens of cm⁻¹, and can hide a weak instability. A mode can be low because its atoms are heavy, so these shares needn't show which atom is held most loosely.", "In its harmonic spectrum, by frozen waves, a mode at Γ or on the zone's boundary is too soft, beside the calculation's noise, to be sure of its frequency or that it's real.", "The remaining notes are on the crystal's structure and ground state.", "The crystal's structure is within 0.1 Å of space group R3m.", "The crystal's relaxation began in space group P3m1 with 9 atoms in the primitive cell, and didn't keep that symmetry.", "The ground state's Fermi level lies about 0.8 eV below a gap of about 0.6 eV, with 4 holes between them for every 36 atoms."]}, "run_times": {"this_property": ["Drawing of randomly displaced supercells: 4 s on 4 vCPUs (AMD EPYC).", "r²SCAN+rVV10 single point, 58 runs (spin-polarised): from 4.0 min (108 atoms, 12 k-points) to 14 min (144 atoms, 12 k-points) on 16 vCPUs (AMD EPYC), summing to 7.0 h.", "r²SCAN+rVV10 single point, 16 runs (180 atoms, spin-polarised): from 5.8 min (12 k-points) to 14 min (24 k-points) on 32 vCPUs, summing to 2.1 h.", "phono3py and FourPhonon, phonon Boltzmann transport with three-phonon scattering and randomly sampled four-phonon processes, after a fit of force constants to given forces (18 atoms, 405 three-phonon q-points): 12 min on 16 vCPUs (AMD EPYC).", "Together these used 182 vCPU-hours."]}}